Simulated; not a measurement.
{"film": "amorphous InGaZnO₄ (cooled at 3 K/ps)", "defect": "one added H", "method": "Plane-wave PAW DFT in VASP 6.6.1, with the potentials In_d, Ga_d_GW, Zn, O and H, at 450 eV, in a periodic amorphous cell of about 72 metal atoms, made self-consistent at the one k-point (¼, ¼, ¼). Each run begins with a rough one in PBEsol, which in a charged cell gives a BRMIX warning, as it starts from neutral atoms. Every run is a single point at a structure that r²SCAN relaxed in our DFT code, in a cell that a learned potential had quenched. A defect's structure is a minimum from a search about one site. It needn't be the lowest there, nor its charge the stable one. The cell has one defect for about 100 O, and a uniform background cancels any charge. Its O are matched to the perfect film's by the least movement, which also names any vacant site, and a distance from the defect is from the nearest of that site and its H. The O K edge is the absorption of X-rays by one O's 1s electron, in the dipole approximation, as the mean of three polarisations. The cell is made self-consistent, without spin, with a whole 1s electron or half of one taken from that O and from the cell, in the meta-GGA r²SCAN or LAK. With that density held, the empty levels are found at four special k-points. A line's energy is its level, plus the cost in total energy of the whole hole in the same functional, plus one constant for each method, which puts crystalline ZnO's highest peak at 537.6 eV, the median of seven published spectra, which span 1.1 eV. Lines are Gaussians, 1 eV wide at half height, and there are no vibrations or excitations of a second electron. Everything is for 528 to 548 eV. The edge is where the cross-section first reaches 0.25 Mb, the mean energy is weighted by it, and a peak is a maximum that stands out by 3% of the highest. An initial-state shift is the depth of r²SCAN's 1s level with no hole, less the mean in the perfect cell. For that, the levels of the half of the atoms that lie furthest from the defect are aligned with the perfect cell's. The O is the hydroxyl's, or at a vacancy the one within 4 Å whose level the vacancy changes most, up or down. It's compared with the O at the same site of the perfect film. A film's spectrum would be the mean over all its O. The initial-state shifts aren't corrected for the charged defect's periodic images or background. In, Ga and Zn count as bonded to O within 2.65, 2.35 and 2.5 Å, and to H within 2.45, 2.2 and 2.25, and H to O within 1.3. Sites with no such form, which can be most of them, give no value. Two sites that lead to one form count once, and a quantity is over those that have it in all its methods.", "film's_making": "The film is modelled by 8 cubic, periodic and stoichiometric cells of 168 atoms, with no surface and no hydrogen of their own. A learned potential cooled each from a melt, at 3 K/ps from 1,900 to 700 K, at no pressure. r²SCAN relaxed the cells to zero pressure, though a cube keeps a shear stress of about 1 GPa, and aged them: it put a vacancy (neutral, and +2) or a proton at each O, or a hydride beside each metal atom, relaxed, undid that and relaxed again, and kept any form that was over 0.04 eV lower with no O–O or metal–metal bond. A wider search can still find lower ones. A sputtered or ALD film isn't made so, and its structure may differ.", "known_errors": "At three sites in r²SCAN with a whole hole, a 3×3×3 mesh in place of the four k-points changed the cross-section by 1% on average, and moved the edge and peaks by at most 0.1 eV, though a faint peak can come or go. No larger cell was tried, and no second code has repeated a spectrum.", "lab_check": "Six measured peaks of crystalline β-Ga₂O₃, In₂O₃ and Mg(OH)₂ were compared with our nearest ones. On the scale that we had fixed beforehand, from the highest peaks of ZnO and MgO, r²SCAN's with a whole hole were 1.0 eV off on average, or 30% of the peaks' spacing, which misses our bar of 15%. That matched different peaks of MgO, so after seeing the spectra we set the scale here on ZnO alone. On it the miss is 0.5 eV (15%) with a whole hole in either functional, which is no fresh test. Half a hole does as well on the oxides, but gives no separate first peak in the hydroxide. The heights weren't checked, and we found no measured spectrum of a film like these or of a defect.", "summary_of": "O K edges", "density_g/cm³": 5.88, "cells": 8, "the change from the perfect film in the edge of a hydroxyl's O at charge +1, in eV": {"values": 33, "how_many_of_those_are_of_a_form_that": {"leaves a lasting rearrangement of the film": 12, "lies over another that a wider search found at its site": 5}, "mean": {"r²SCAN, whole hole": 1.75, "r²SCAN, half a hole": 1.89, "LAK, whole hole": 1.84}, "standard_deviation": {"r²SCAN, whole hole": 0.34, "r²SCAN, half a hole": 0.34, "LAK, whole hole": 0.36}, "least": {"r²SCAN, whole hole": 1.12, "r²SCAN, half a hole": 1.3, "LAK, whole hole": 0.97}, "most": {"r²SCAN, whole hole": 2.74, "r²SCAN, half a hole": 2.69, "LAK, whole hole": 2.86}, "mean_by_the_atom's_neighbours,_or_for_a_hydroxyl's_H_by_its_O's": {"In2 (3 values)": {"r²SCAN, whole hole": 1.85, "r²SCAN, half a hole": 1.94, "LAK, whole hole": 1.98}, "In2Zn (5 values)": {"r²SCAN, whole hole": 1.93, "r²SCAN, half a hole": 2.05, "LAK, whole hole": 2.01}, "InGa (4 values)": {"r²SCAN, whole hole": 1.95, "r²SCAN, half a hole": 1.97, "LAK, whole hole": 2.09}, "InGaZn (3 values)": {"r²SCAN, whole hole": 1.46, "r²SCAN, half a hole": 1.73, "LAK, whole hole": 1.48}, "InZn (3 values)": {"r²SCAN, whole hole": 1.47, "r²SCAN, half a hole": 1.52, "LAK, whole hole": 1.6}, "InZn2 (4 values)": {"r²SCAN, whole hole": 1.77, "r²SCAN, half a hole": 1.97, "LAK, whole hole": 1.87}}}, "the change from the perfect film in the mean energy of a hydroxyl's O at charge +1, in eV": {"values": 33, "how_many_of_those_are_of_a_form_that": {"leaves a lasting rearrangement of the film": 12, "lies over another that a wider search found at its site": 5}, "mean": {"r²SCAN, whole hole": 0.94, "r²SCAN, half a hole": 1.41, "LAK, whole hole": 0.98}, "standard_deviation": {"r²SCAN, whole hole": 0.24, "r²SCAN, half a hole": 0.26, "LAK, whole hole": 0.25}, "least": {"r²SCAN, whole hole": 0.45, "r²SCAN, half a hole": 0.91, "LAK, whole hole": 0.42}, "most": {"r²SCAN, whole hole": 1.32, "r²SCAN, half a hole": 1.9, "LAK, whole hole": 1.35}, "mean_by_the_atom's_neighbours,_or_for_a_hydroxyl's_H_by_its_O's": {"In2 (3 values)": {"r²SCAN, whole hole": 0.99, "r²SCAN, half a hole": 1.5, "LAK, whole hole": 1.02}, "In2Zn (5 values)": {"r²SCAN, whole hole": 0.83, "r²SCAN, half a hole": 1.3, "LAK, whole hole": 0.84}, "InGa (4 values)": {"r²SCAN, whole hole": 1.27, "r²SCAN, half a hole": 1.76, "LAK, whole hole": 1.31}, "InGaZn (3 values)": {"r²SCAN, whole hole": 0.8, "r²SCAN, half a hole": 1.24, "LAK, whole hole": 0.83}, "InZn (3 values)": {"r²SCAN, whole hole": 0.76, "r²SCAN, half a hole": 1.22, "LAK, whole hole": 0.79}, "InZn2 (4 values)": {"r²SCAN, whole hole": 0.88, "r²SCAN, half a hole": 1.34, "LAK, whole hole": 0.91}}}, "the edge of a hydroxyl's O at charge +1, in eV": {"values": 33, "how_many_of_those_are_of_a_form_that": {"leaves a lasting rearrangement of the film": 12, "lies over another that a wider search found at its site": 5}, "mean": {"r²SCAN, whole hole": 533.49, "r²SCAN, half a hole": 533.56, "LAK, whole hole": 533.53}, "standard_deviation": {"r²SCAN, whole hole": 0.35, "r²SCAN, half a hole": 0.42, "LAK, whole hole": 0.35}, "least": {"r²SCAN, whole hole": 532.75, "r²SCAN, half a hole": 532.64, "LAK, whole hole": 532.86}, "most": {"r²SCAN, whole hole": 534.06, "r²SCAN, half a hole": 534.24, "LAK, whole hole": 534.14}, "mean_by_the_atom's_neighbours,_or_for_a_hydroxyl's_H_by_its_O's": {"In2 (3 values)": {"r²SCAN, whole hole": 533.18, "r²SCAN, half a hole": 533.14, "LAK, whole hole": 533.29}, "In2Zn (5 values)": {"r²SCAN, whole hole": 533.4, "r²SCAN, half a hole": 533.4, "LAK, whole hole": 533.42}, "InGa (4 values)": {"r²SCAN, whole hole": 533.42, "r²SCAN, half a hole": 533.38, "LAK, whole hole": 533.49}, "InGaZn (3 values)": {"r²SCAN, whole hole": 533.54, "r²SCAN, half a hole": 533.75, "LAK, whole hole": 533.52}, "InZn (3 values)": {"r²SCAN, whole hole": 533.21, "r²SCAN, half a hole": 533.22, "LAK, whole hole": 533.3}, "InZn2 (4 values)": {"r²SCAN, whole hole": 533.76, "r²SCAN, half a hole": 533.83, "LAK, whole hole": 533.78}}}, "the mean energy of a hydroxyl's O at charge +1, in eV": {"values": 33, "how_many_of_those_are_of_a_form_that": {"leaves a lasting rearrangement of the film": 12, "lies over another that a wider search found at its site": 5}, "mean": {"r²SCAN, whole hole": 539.41, "r²SCAN, half a hole": 540.12, "LAK, whole hole": 539.41}, "standard_deviation": {"r²SCAN, whole hole": 0.27, "r²SCAN, half a hole": 0.29, "LAK, whole hole": 0.28}, "least": {"r²SCAN, whole hole": 538.93, "r²SCAN, half a hole": 539.64, "LAK, whole hole": 538.89}, "most": {"r²SCAN, whole hole": 540.03, "r²SCAN, half a hole": 540.78, "LAK, whole hole": 540.03}, "mean_by_the_atom's_neighbours,_or_for_a_hydroxyl's_H_by_its_O's": {"In2 (3 values)": {"r²SCAN, whole hole": 539.26, "r²SCAN, half a hole": 539.93, "LAK, whole hole": 539.26}, "In2Zn (5 values)": {"r²SCAN, whole hole": 539.18, "r²SCAN, half a hole": 539.82, "LAK, whole hole": 539.15}, "InGa (4 values)": {"r²SCAN, whole hole": 539.61, "r²SCAN, half a hole": 540.34, "LAK, whole hole": 539.62}, "InGaZn (3 values)": {"r²SCAN, whole hole": 539.31, "r²SCAN, half a hole": 540.01, "LAK, whole hole": 539.3}, "InZn (3 values)": {"r²SCAN, whole hole": 539.3, "r²SCAN, half a hole": 539.98, "LAK, whole hole": 539.29}, "InZn2 (4 values)": {"r²SCAN, whole hole": 539.41, "r²SCAN, half a hole": 540.13, "LAK, whole hole": 539.39}}}}